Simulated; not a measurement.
{"formula": "La2Pd4Pt2Ge", "space_group": "I4/mmm", "property": "relaxed structure and formation energy", "method": {"name": "r²SCAN", "program": "our DFT code", "known_error": "On alloys and other crystals with few anions or none in our tests, it missed measured formation enthalpies by 0.05 eV per atom and volumes by 1.5% on average. Its competing phases and elements may have used any of our builds. Put on one zero, their energies agreed within 0.13 meV per atom in nine of ten, but about one magnetic run in fifty ended in another state."}, "notes": ["A learned potential took the relaxation's first steps, and DFT finished it. No distortion of lower symmetry was looked for, except any that an order of spins or orbitals brings, so the crystal may be unstable against one.", "The values with spin–orbit coupling rest on a further run, with no atom moved. All the others leave it out. In our tests on six compounds, our DFT code and VASP differed by 0.01 eV per atom on average in the coupling's effect on the formation energy.", "The hull is built from a list of measured and predicted phases of these elements, in the same method. Most of those were relaxed by a learned potential and then loosely by DFT, which in a few left the potential's cell as it was.", "In our tests the cohesive energies of 22 transition metals missed by 0.4 eV per atom on average, and a compound carries its elements' errors in proportion.", "The states at the Fermi level are averaged over about 0.1 eV.", "The formation energy is relative to double hcp La, fcc Pd (ferromagnetic in r²SCAN, unlike the real metal; the moments lower that metal by about 10 meV per Pd atom), fcc Pt and diamond Ge.", "Our list of phases has no other structure of this formula, so none was compared."], "caution": "Some of these results are doubtful; see the notes after them.", "values": {"formation_energy_eV_per_atom": -0.883, "energy_above_hull_meV_per_atom": 38, "cohesive_energy_eV_per_atom": 5.27, "band_gap_eV": 0.0, "states_at_fermi_level_per_eV_per_atom": 0.34, "unenhanced_sommerfeld_coefficient_mJ_per_K2_per_mol_of_atoms": 0.8, "density_g_per_cm3": 11.14, "volume_Å3_per_atom": 19.32, "magnetic_order": "none", "formation_energy_with_spin_orbit_eV_per_atom": -0.861, "band_gap_with_spin_orbit_eV": 0.0, "states_at_fermi_level_with_spin_orbit_per_eV_per_atom": 0.36, "dimensions_of_bonding": 3, "is_polar": false, "nearest_neighbours_Å": {"Pt–Ge": 2.42, "Pd–Ge": 2.46, "La–Pt": 3.13}, "neighbours": {"La": "4 Pt at 3.13 Å and 8 Pd at 3.15 Å [cuboctahedron]", "Pd": "1 Ge at 2.46 Å, 2 Pd at 2.78 Å, 2 Pt at 2.82 Å and 4 La at 3.15 Å", "Pt": "1 Ge at 2.42 Å, 4 Pd at 2.82 Å and 4 La at 3.13 Å", "Ge": "2 Pt at 2.42 Å and 4 Pd at 2.46 Å"}, "shortest_distances_of_other_pairs_Å": {"La–Ge": 3.84}, "lowest_mixture_of_other_formulas": [{"formula": "LaPd4Ge", "space_group": "Cmmm", "share_of_atoms": 0.333, "formation_energy_eV_per_atom": -0.785, "structure_is_by_analogy": true}, {"formula": "La7Pt16", "space_group": "I-42m", "share_of_atoms": 0.256, "formation_energy_eV_per_atom": -1.148, "structure_is_by_analogy": true}, {"formula": "LaPd2PtGe", "space_group": "I4mm", "share_of_atoms": 0.222, "formation_energy_eV_per_atom": -0.919, "structure_is_by_analogy": true}, {"formula": "La4Pd12Ge", "space_group": "Im-3m", "share_of_atoms": 0.189, "formation_energy_eV_per_atom": -0.857, "structure_is_by_analogy": true}], "energy_above_that_mixture_meV_per_atom": 38}, "structure": {"cell": {"a": 6.255, "c": 8.89}, "sites": [["La", "4d", 0, 0.5, 0.25], ["Pd", "8h", 0.2781, 0.2781, 0], ["Pt", "4e", 0, 0, 0.2723], ["Ge", "2a", 0, 0, 0]], "relaxed_in": "r²SCAN", "before_relaxation": {"source": "a calculated one from the Alexandria database", "space_group": "I4/mmm", "cell": {"a": 6.284, "c": 8.972}, "sites": [["La", "4d", 0, 0.5, 0.25], ["Pd", "8h", 0.2776, 0.2776, 0], ["Pt", "4e", 0, 0, 0.2719], ["Ge", "2a", 0, 0, 0]]}}, "notes_on_the_results": {"notes": ["In a separate calculation of its elastic constants at 0 K, a strain lowered the structure's energy, so it came out mechanically unstable. These values are for it undistorted.", "No lower state came from starting with parallel or opposed spins."]}, "run_times": {"relaxation_and_ground_state": ["The learned potential PET-MAD, first guess at the structure, which DFT may not use (9 atoms): 9 s on 4 vCPUs (AMD EPYC).", "Our DFT code, r²SCAN single point, 10 runs: from 7 s (9 atoms, 6×6×6 k-mesh, light settings) to 29 s (18 atoms, 100 k-points, spin-polarised, light settings) on 4 vCPUs, summing to 2.7 min.", "Our DFT code, r²SCAN single point, 2 runs (18 atoms, 108 k-points, spin-polarised, light settings): 9 to 15 s each on 16 vCPUs (AMD EPYC).", "Our DFT code, r²SCAN relaxation (9 atoms, 6×6×6 k-mesh, 5 steps): 18 s on 4 vCPUs (AMD EPYC).", "Our DFT code, r²SCAN single point with band energies (9 atoms, 245 k-points, bands at 145 k-points): 12 s on 16 vCPUs (AMD EPYC).", "Our DFT code, r²SCAN single point with density of states (9 atoms, 5×5×5 k-mesh, 10×10×10 k-mesh for the density of states): 16 s on 4 vCPUs (AMD EPYC).", "Our DFT code, r²SCAN+SOC single point with density of states (9 atoms, 5×5×5 k-mesh, 10×10×10 k-mesh for the density of states): 18 s on 16 vCPUs (AMD EPYC).", "Together these used 28 vCPU-minutes."]}}